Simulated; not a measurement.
{"formula": "Ba2Au4InGe3", "space_group": "P-4m2", "property": "Mössbauer parameters", "of": {"nucleus": "197Au"}, "method": {"name": "r²SCAN", "program": "dft", "known_error": "Those of linear gold(I) were 11 to 38% too small, and those of square-planar gold(III) up to 1.9 mm/s off, most of all where the measured one is near zero."}, "notes": ["Spin–orbit coupling is left out, which can move the gradients at and beside Au and In. In our tests it moved some heavy elements' by next to nothing, and Bi's in Bi₂Se₃ by over half.", "The line was fitted to shifts from −1.47 to +2.45 mm/s, so one outside that range may be further off."], "caution": "Some of these results are doubtful; see the notes after them.", "structure": {"cell": {"a": 4.647, "c": 10.907}, "sites": [["Ba", "2g", 0, 0.5, 0.2402], ["Au", "1a", 0, 0, 0], ["Au", "1b", 0.5, 0.5, 0], ["Au", "2g", 0, 0.5, 0.6381], ["In", "1c", 0.5, 0.5, 0.5], ["Ge", "1d", 0, 0, 0.5], ["Ge", "2g", 0, 0.5, 0.8775]], "relaxed_in": "r²SCAN", "starting_structure": "a calculated one from the Alexandria database"}, "values": {"sites": {"Au1": {"isomer_shift_mm_per_s": null, "quadrupole_splitting_mm_per_s": -0.04}, "Au2": {"isomer_shift_mm_per_s": null, "quadrupole_splitting_mm_per_s": 0.03}, "Au3": {"isomer_shift_mm_per_s": null, "quadrupole_splitting_mm_per_s": -0.6, "Vzz_1e21_V_per_m2": -5.26, "asymmetry": 0.67, "Vzz_axis": "along c (towards a neighbouring Ge)"}}}, "ground_state": {"method": "r²SCAN", "program": "dft", "energy_above_hull_meV_per_atom": 14, "magnetic_order": "none"}, "notes_on_the_results": {"notes": ["The parameters are for atoms at rest. Velocities are for the γ ray of 77.3 keV. The splitting has the sign of eQVzz, for the ground level's tabulated quadrupole moment Q of +547 mb (Stone, IAEA, INDC(NDS)-0833, 2021). A site's number counts its element's sites in the structure's order.", "At Au1 the isomer shift comes out as +2.67 mm/s.", "At Au1, a coarser mesh of k-points changes the quadrupole splitting by 0.02 mm/s.", "So its gradient, in 10²¹ V/m², isn't given as a value: Vzz = −0.36 along c and η = 0.", "At Au2 the isomer shift comes out as +2.68 mm/s.", "At Au2, a coarser mesh of k-points changes the quadrupole splitting by 0.01 mm/s.", "So its gradient, in 10²¹ V/m², isn't given as a value: Vzz = +0.30 along c and η = 0.", "At Au3 the isomer shift comes out as +3.94 mm/s.", "By Löwdin's projections in the DFT code, Au1's d orbitals hold 9.61 electrons, and dxy + dx²−y² − (dxz + dyz)/2 − dz² is +0.01, with z along the axis of Vzz; Au2's d orbitals hold 9.61 electrons, and dxy + dx²−y² − (dxz + dyz)/2 − dz² is +0.01, with z along the axis of Vzz; Au3's d orbitals hold 9.59 electrons, and dxy + dx²−y² − (dxz + dyz)/2 − dz² is 0.00, with z along the axis of Vzz. These counts move charge from anions to cations, so they compare only between sites with like neighbours, and to about 0.03 electron. A positive imbalance makes Vzz more positive, but uneven p orbitals, which aren't counted, often outweigh it.", "The isomer shift is against a source in Pt, from the density at the nucleus by a straight line that is fitted to the measured shifts of 12 sites. It misses those by nearly a fifth of their range, so the shift isn't given as a value."]}, "run_times": {"this_property": ["r²SCAN single point with electric field gradients (10 atoms, 1,620 k-points): 2.2 min on 4 vCPUs (Intel Xeon).", "r²SCAN single point with electric field gradients on a coarser k-mesh as a check (10 atoms, 784 k-points): 1.7 min on 4 vCPUs (Intel Xeon).", "r²SCAN single point (10 atoms, 384 k-points): 44 s on 4 vCPUs (AMD EPYC).", "Together these used 19 vCPU-minutes."]}}